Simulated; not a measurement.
{"material": "amorphous Sb₂₄Si₁₁Se₃₆.₄Te₂₈.₆", "family": "chalcogenide glasses", "design": {"Ge": 0, "As": 0, "Sb": 24, "Si": 11, "Ga": 0, "chalcogens": {"Se": 56, "Te": 44}}, "nominal_atomic_percent": {"Sb": 24, "Si": 11, "Se": 36.4, "Te": 28.6}, "method": "One small cell of this glass, which a learned potential quenched from the melt. r²SCAN-D3 in the DFT code relaxed the atoms without spin, in a cell whose volume the potential had set, and HSE06 was run on the result. A gap lies between a cell's highest filled and lowest empty levels at Γ. The gap without tail states leaves about four orbitals per hundred atoms out of each band. The formation energy is from the elements' crystals, with no correction. The quench is many orders of magnitude faster than any real melt's, and the glass has no hydrogen or pores, so a deposited film may be denser or lighter. This composition may crystallise or unmix when it is really melted. In tests r²SCAN-D3 lowered the potential's resting cells by 20 to 75 meV/atom, so the potential's structures are approximate. No glass with Sb and without Ge was compared with measurements. In such selenides this potential has given Sb four Se at 2.72 Å, where measured Ge–Ga–Sb–Se glasses have three at 2.58 Å, so this network may be its artefact.", "check_against_measurements": "None of these values has been checked against measurements.", "atoms_in_the_cell": {"Sb": 18, "Se": 28, "Si": 9, "Te": 22}, "shows_crystalline_order": false, "formation_energy_ev_per_atom": -0.171, "relaxation": {"converged": true, "steps": 18, "energy_change_ev": -1.735, "largest_force_left_ev_per_angstrom": 0.039}, "structure_from_the_learned_potential": {"cubic_cell_side_angstrom": 13.711, "positions_angstrom": {"Sb": [[10.715, 5.921, 7.196], [13.011, 12.735, 2.85], [8.366, 2.295, 2.095], [9.107, 11.644, 13.448], [8.796, 8.799, 5.283], [3.433, 10.437, 6.912], [1.97, 0.535, 9.503], [9.631, 11.953, 7.964], [12.641, 9.213, 4.836], [9.287, 12.617, 3.949], [6.058, 12.804, 9.014], [2.283, 9.266, 2.939], [7.832, 4.42, 11.358], [7.17, 4.918, 4.909], [6.258, 0.854, 5.073], [3.394, 10.112, 10.934], [5.917, 8.385, 2.335], [4.258, 1.294, 1.416]], "Se": [[4.685, 3.797, 2.024], [0.335, 1.14, 7.5], [4.906, 3.817, 5.812], [10.591, 1.91, 9.175], [10.828, 3.27, 12.787], [7.919, 5.85, 13.56], [11.56, 11.092, 12.859], [12.967, 0.535, 11.716], [0.093, 5.615, 13.092], [3.646, 7.235, 1.897], [13.323, 3.909, 9.931], [10.995, 7.804, 0.526], [3.196, 1.039, 3.812], [6.898, 1.664, 9.135], [9.162, 13.307, 11.377], [13.119, 1.254, 4.294], [10.247, 6.669, 4.732], [6.581, 0.331, 2.327], [13.431, 8.823, 11.455], [13.638, 7.942, 2.861], [6.177, 2.844, 12.628], [1.697, 10.278, 0.564], [0.542, 2.394, 0.868], [11.952, 11.804, 9.229], [12.009, 3.802, 6.249], [11.081, 12.279, 5.816], [11.794, 4.36, 2.477], [10.576, 6.63, 10.946]], "Si": [[3.637, 3.283, 3.965], [13.61, 3.023, 2.969], [12.614, 3.95, 0.388], [5.331, 1.891, 10.756], [11.335, 12.656, 11.226], [11.924, 2.424, 10.96], [12.516, 2.691, 8.168], [12.249, 7.168, 12.428], [9.333, 7.413, 12.714]], "Te": [[9.4, 9.133, 8.068], [4.873, 10.888, 2.904], [10.374, 0.443, 1.426], [7.91, 9.384, 12.029], [5.339, 9.577, 8.947], [3.859, 13.639, 7.409], [8.864, 2.081, 4.908], [8.093, 4.863, 7.556], [7.03, 11.883, 5.776], [0.886, 11.37, 4.909], [4.696, 13.245, 11.52], [1.376, 12.761, 0.904], [2.705, 7.685, 6.078], [2.137, 7.512, 11.124], [9.649, 10.093, 2.678], [3.26, 3.06, 9.925], [5.842, 5.989, 10.052], [6.079, 7.709, 5.179], [1.527, 10.841, 8.951], [0.069, 7.674, 6.943], [4.497, 6.537, 12.394], [1.489, 4.549, 4.267]]}}, "structure_relaxed_by_dft": {"cubic_cell_side_angstrom": 13.711, "positions_angstrom": {"Sb": [[10.685, 6.074, 7.269], [13.376, 12.644, 2.718], [8.609, 2.244, 2.136], [9.027, 11.671, 13.43], [8.838, 9.012, 5.375], [3.177, 10.203, 7.093], [2.062, 0.676, 9.513], [9.551, 11.957, 8.006], [12.59, 9.308, 4.655], [9.09, 12.44, 3.835], [6.055, 12.855, 8.825], [2.562, 9.219, 3.218], [7.773, 4.41, 11.285], [7.132, 5.018, 4.963], [6.039, 0.829, 5.021], [3.447, 9.92, 11.029], [6.067, 8.434, 2.179], [4.457, 1.34, 1.293]], "Se": [[4.822, 3.837, 1.901], [0.562, 1.424, 7.434], [4.802, 4.008, 5.721], [10.7, 2.04, 9.003], [10.821, 3.116, 12.709], [8.002, 5.794, 13.49], [11.542, 11.209, 12.874], [13.076, 0.514, 11.53], [0.167, 5.392, 13.135], [3.758, 7.161, 2.061], [13.379, 3.992, 10.003], [11.14, 7.712, 0.444], [3.297, 1.087, 3.654], [6.708, 1.829, 9.018], [9.241, 13.497, 11.212], [13.34, 1.098, 4.258], [10.18, 6.76, 4.827], [6.714, 0.34, 2.276], [0.142, 8.441, 11.421], [0.23, 7.672, 3.279], [6.504, 2.577, 12.648], [0.981, 10.054, 1.282], [0.518, 2.204, 0.787], [11.871, 11.781, 9.129], [12.203, 4.134, 6.284], [10.877, 12.104, 5.74], [11.757, 4.131, 2.39], [10.691, 6.592, 10.899]], "Si": [[3.665, 3.384, 3.827], [13.65, 2.858, 2.912], [12.591, 3.741, 0.308], [5.317, 1.862, 10.804], [11.316, 12.698, 11.146], [11.971, 2.391, 10.854], [12.676, 2.884, 8.114], [12.396, 6.959, 12.402], [9.42, 7.411, 12.656]], "Te": [[9.05, 9.13, 8.211], [4.822, 10.88, 1.943], [10.457, 0.221, 1.631], [7.957, 9.352, 12.075], [5.342, 9.632, 8.96], [3.795, 13.598, 7.278], [8.686, 2.272, 4.956], [7.972, 5.015, 7.618], [6.527, 11.837, 5.676], [0.791, 11.427, 5.037], [4.695, 13.164, 11.401], [1.775, 12.438, 0.825], [1.942, 7.573, 7.175], [2.392, 7.163, 10.777], [9.19, 10.063, 2.328], [3.204, 3.154, 10.473], [5.781, 6.134, 10.137], [6.171, 8.035, 5.132], [1.563, 11.042, 9.268], [13.064, 8.475, 7.373], [4.67, 6.943, 12.569], [1.468, 4.522, 4.068]]}}, "run_times": ["a learned potential's quench at 0.5 K/ps in LAMMPS, 4 melts to a run, 4 runs (399 to 401 atoms): 4,521 to 5,922 s each on 4 vCPUs (AMD EPYC).", "a learned potential's quench of 6 small cells in LAMMPS (82 atoms): 234 s on 4 vCPUs (AMD EPYC).", "r²SCAN-D3 relaxation, 6 runs (77 to 83 atoms): 145 to 567 s each on 16 vCPUs (AMD EPYC, Intel Xeon).", "r²SCAN-D3 single point, 6 runs (77 to 83 atoms): 10 to 20 s each on 16 vCPUs (AMD EPYC, Intel Xeon).", "HSE06 single point, 6 runs (77 to 83 atoms): 29 to 60 s each on 16 vCPUs (AMD EPYC, Intel Xeon)."]}